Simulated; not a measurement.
{"film": "Ru", "face": "Ru(0001)", "precursor": "Ru(EtCp)2", "co_reactants": ["O2"], "abbreviations": {"EtCpH": "1-ethylcyclopentadiene, C7H10", "EtCp": "ethylcyclopentadienyl, C7H9"}, "about": "A calculated cycle of thermal atomic layer deposition (ALD), in growth on one face of the film itself, so it says nothing of nucleation on another material. Its values are calculated, and use a measurement only where they say so. The precursor and the process may never have been tried, and volatility wasn't calculated. * marks an adsorbed species, (g) a gas and (s) a solid. Formulas show which atoms are joined, and no multiple bonds.", "caveat": "In rev-vdW-DF2's tests of this slab with Cl, CO and an adatom, a finer k-mesh than the energies' moved an energy of adsorption by up to 0.01 eV (0.5%), a wider cell (where the site was the same) by 0.01 eV (0.6%), and more held layers by 0.07 eV (3.3%), where the percentages are of those energies' mean size.", "series": ["Thermal ALD on Ru(0001) with O2, in which the metal's precursor changes", "Thermal ALD on Ru(0001) from Ru(EtCp)2, in which the co-reactant changes", "Thermal ALD from Ru(EtCp)2 and O2, in which the film or its face changes"], "conditions": "Ru(EtCp)2 at 10 Pa for 2 s, then O2 at 100 Pa for 10 s, each followed by 5 s in vacuum.", "method": {"slab": "The slab was cut from the crystal at rev-vdW-DF2's lattice (a = 2.711, c = 4.276 Å), and is 6.4 Å thick, with its lowest 50% of atoms held.", "dft": "Plane-wave PAW DFT in our DFT code. Each adsorbed fragment and each step was calculated alone on a slab about 11 to 14 Å wide. Learned potentials proposed poses and paths, and rev-vdW-DF2 gave the structures and the adsorbates' harmonic vibrations. r²SCAN+rVV10, optB88-vdW and RPBE are single points on those. optB88-vdW is close kin to rev-vdW-DF2, so their agreement shows little. RPBE has no dispersion, and can leave a molecule unbound on those structures, which acts as a false barrier to its landing, so its kinetics means little for bulky precursors.", "network": "The steps were listed by rule: the loss of each ligand, the scissions of small fragments, chosen transfers of H and of ligands, and the ways to volatile products. A step outside that list may be faster. A metal complex or silane that any of our cycles doses is taken only in the pose in which it lands, even where a step makes it on the face. Some have a form that is lower by 0.2 to about 2 eV, so such a step can be far too slow. A larger ligand breaks down only by the one or two routes that a rough search with the learned potential PET-MAD found easiest, and takes H in one order. That choice matters: for one Ru precursor, adding other cycles' carbon fragments cut the growth 7 to 600 times, and the precursor's own deposition thousands of times.", "rates": "Harmonic transition-state theory, on the adsorbates' own modes less a saddle's lowest, with those under 50 cm⁻¹ raised to that, and ideal gases with their full entropy. There's no tunnelling, and equivalent paths count once. Diffusion and a molecule's landing in its adsorbed state are assumed to have no barrier. An atom joins or leaves a solid, with no barrier, as a bare adatom. On a flat face a lone one usually lies well above the solid, so the last ligand may leave more easily at a real step or island. A metal atom can also do so with one of the face's O, as at a kink, and in a further run with one halogen. Either can give etching, which may or may not be real. Where DFT's layers of a compound film's own elements, or of Al or Zn, gather into islands, atoms also pass straight between those and the solids, which can speed etching as well as growth, though a step's values are a lone adatom's. Other atoms first have to leave theirs.", "simulation": "Our own mean-field rate equations, with 15 sites a nm² and nothing fitted to measurements, ran from the clean face for up to 100 cycles. Residues can go on building up for thousands, so even a growth that isn't marked as still changing may later fall, or stop. By-products never return, one with a metal, Si or B but no C or H leaves no faster than its vapour pressure in that functional allows (where it isn't also a reactant, and the calculated solids and 100 Pa of O2 can make it up; RPBE's is often many powers of ten above the others', and can give false etching), and the face keeps its structure. In a cycle, residues stay on top and block the face, and a solid that their chemical potentials favour is only noted. The precursor was also run by itself, on the steps that all its cycles on this face share, and once more with its metal's carbides, nitrides, oxides and phosphides free to grow and one atomic layer of the film within reach. Any carbon of its own can also become graphite, with no barrier, in a third such run, and in no other. In those three its own O, and its N except on a nitride, are crowded as its other fragments are. No other solid has a surface of its own, so the model can miss the growth of an oxide that ends a real window. The cycles ended sooner only where they repeated exactly, or were very slow to integrate. Any others are marked as still changing if their deposit varied by over 5% plus 0.005 atoms a nm² in the last 30, unless they swing. A swing's mean can depend on the time steps. Bare foreign adatoms that are under 1e-20 a site name no solid, unless the face also holds islands of them, or bare carbon chains.", "crowding": "A fragment's binding weakens as in DFT's layers of it, or of one with the same two or more atoms other than H, and steeply beyond the densest, which a small cell can make too sharp for a large ligand. Any other, and NH3, is raised by the layer's spreading pressure times its van der Waals footprint, and if it's volatile by at most its binding. Any attraction in DFT's layers is left out, unless single atoms gather into islands. A gas with a calculated vapour pressure counts as volatile above 1e-4 Pa, a sharp switch that can itself start or stop the growth. Only this cycle's own layers lend their curves, so another cycle on this face may crowd the same fragment differently. A molecule that may lie on top of the layer takes almost no room, so one that evaporates slowly can pile up past a layer. A metal complex's saddle is raised as its reactants are, and any other by the mean of its two sides. There are no hydrogen bonds between unlike species, so NH3 and H2O are hindered too much. In 5678 of our rev-vdW-DF2 calculations of a fragment or a saddle in a layer of another, made after this rule was chosen, the mean rise was 0.52 eV, and 0.80 eV by this rule, whose mean error was 0.50 eV (77% of the rises' mean size). 40% of those layers were of O, CO, Cl or F, and 75% on pure metals. A full layer can jam, since a step's products need their whole size in it, which can give a false lack of growth. Growth can be very sensitive to those sizes: making one residue 7% smaller cut one cycle's a hundredfold, and giving fragments that differ only in H their own sizes, in place of one, moved some onsets by over 200 K, in several functionals alike. The model also assumes that H crowds only H, that bare metal atoms crowd only each other, that a co-reactant's own O, N, halogen, Si, B, Al or Zn species crowd only each other (but for O beside a halide or oxide precursor), and that all the rest crowd each other. In DFT's layers those groups do crowd each other. The assumption stands in for a real layer's defects and for reactions on top of it, so the groups' amounts can add up to more than a real face holds. One further run has a single group. Where a layer was calculated in two cells, and its lone fragment binds more strongly in the wider one than in the narrower, that gain is left out, as is any smaller repulsion."}, "checks_against_measurements": ["This model missed our pass mark against published processes (70% of each outcome right, and temperatures within 50 K, better than guessing their median and 75% in order). So did an earlier version, whose cases guided its changes. It ran at its own doses, on flat faces, and is fitted to no case, but wasn't built blind to any. Growth counted, self-limited or not, at any temperature that the paper tried, unless one foreign solid stayed favoured. The figures are rev-vdW-DF2's. Its new cases are too few for a pass. Of 6 processes that grew the metal, it grew it in 3, but all of those are just old cases with one more dose. In 6 that grew an oxide or a nitride, it grew no metal, but nothing else either. For 7 precursors, its temperatures of decomposition were a mean 219 K from the published ones (42% of the absolute temperature; +162 K with its sign), or 120 K (23%; +40 K) if their carbon can become graphite, against 85 K for guessing their median. Many of the published ones are only upper bounds, and one is disputed. On the old cases, which are no test of the changes, it grew the metal in 19 of the 24 that did (RPBE in 4, and rev-vdW-DF2 in 2 if every adsorbate crowds every other), and wrongly in 3 of the 11 that didn't. It was off by 78 K (16%; +58 K) in 18 lowest reported temperatures of growth, against 47 K for guessing, and by 267 K (50%; +255 K) in 8 of decomposition, or 126 K (24%; +37 K) with graphite, against 86 K. Temperatures outside 50 to 650 °C count as those ends, and without graphite 9 of the 15 precursors didn't decompose below 650 °C. Most of the processes that grew the metal burn the ligands of Ru, Rh or Ir, and none confirms the model's growth from a chloride, or of a silicide or an aluminide.", "Against the tabulated enthalpies of 26 whole reactions of 12 precursors (halides, carbonyls and RuO₄), for each molecule of precursor, the mean absolute error was 1.57 eV (47% of the mean size) in rev-vdW-DF2, 1.59 (47%) in r²SCAN+rVV10, 1.94 (57%) in optB88-vdW and 1.76 (52%) in RPBE. Every one was too far uphill in every method, so the methods' spread doesn't show this error. VASP repeated three of them in all but RPBE, and was a further 0.05 to 0.36 eV uphill (2% to 13% of the error). In rev-vdW-DF2, 93 differences between them of over 0.3 eV (5.1 on average) were 15% off, and 95% had the right sign. So rev-vdW-DF2 missed our pass mark (0.5 eV and 15%). For 3 that burn two precursors' ligands, the mean absolute error was 5.53 eV (8.9% of the mean size) in rev-vdW-DF2, 4.46 (7.1%) in r²SCAN+rVV10, 5.67 (9.1%) in optB88-vdW and 4.88 (7.8%) in RPBE. So rev-vdW-DF2 missed our pass mark (the same).", "Against 15 barriers of small molecules on Ru, Rh, Ir and NiAl, derived from measurements (three are those of functionals that match molecular beams, one of them RPBE), the mean absolute error was 0.41 eV (46% of the mean size) in rev-vdW-DF2, 0.50 (55%) in r²SCAN+rVV10, 0.35 (39%) in optB88-vdW and 0.16 (18%) in RPBE. On average rev-vdW-DF2 put the 7 from the gas 0.56 eV (77%) too low, the 5 splittings on the surface 0.29 eV (31%) too low and the 3 recombinations 0.28 eV (22%) too high. In rev-vdW-DF2, 29 differences between them of over 0.2 eV (0.87 on average) were 58% off, and 86% had the right sign. So rev-vdW-DF2 missed our pass mark (0.2 eV and 25%, with differences under 50% off and 85% right in sign). RPBE met it. Trends between faces are barely tested. No measured case had a halogen, a precursor or a large ligand, or was on Mo or a silicide.", "Against 9 binding energies of H, O and small molecules on Ru, Rh and Ir, derived from measurements, the mean absolute error was 0.33 eV (29% of the mean size) in rev-vdW-DF2, 0.49 (43%) in r²SCAN+rVV10, 0.33 (29%) in optB88-vdW and 0.29 (25%) in RPBE. In rev-vdW-DF2, all of them were too strong. RPBE's error is mostly that of NH₃ and two alkanes, which it binds too weakly or not at all. In rev-vdW-DF2, 7 differences between them of over 0.2 eV (0.61 on average) were 25% off, and 100% had the right sign. So rev-vdW-DF2 missed our pass mark (0.2 eV and 25%, with differences under 50% off and 85% right in sign). Trends between faces are barely tested. No measured case had a halogen, a precursor or a large ligand, or was on Mo or a compound."], "this_network": {"fragments": 89, "steps": {"with a saddle": 148, "with no saddle on their lowest proposed path": 4, "with an estimated top": 3}, "layers": 11}, "how_steps_are_given": "Each functional's list is the reaction energy and the barrier (electronic, in eV), and log10 of the rate constant per second at 200, 300 and 400 °C. All are for the bare face, and count from reactants that lie apart, so crowding changes them. A rate is the constant times each reactant's coverage, and a landing's is for one site at its dose's pressure. The bonds and the prefactor are rev-vdW-DF2's, and the prefactor goes with the electronic barrier at 300 °C. The lists of fastest steps rank only scissions, chosen transfers and desorption, and not additions or most other reverse steps, which may be faster.", "cycle": {"simulation": "rev-vdW-DF2's at 350 °C", "outcome": "self-limited growth", "its last cycle's balance for each Ru atom, to two figures, without traces but with side reactions, which an endless supply of gas can make huge": "Ru(EtCp)2(g) + 14 O2(g) → Ru(s) + 13 CO2(g) + 0.7 CO(g) + 8.6 H2(g) + 0.38 H2O(g)", "route": "One closed route along that cycle's net flows, for one unit of Ru. Others run beside it, so its net reaction needn't be the balance.", "net": {"reaction": "Ru(EtCp)2(g) + 14 O2(g) → Ru(s) + 14 CO2(g) + 9 H2(g)", "electronic energy, and free energy at 200, 300 and 400 °C with each gas at 1 bar, in eV": {"rev-vdW-DF2": [-54.26, -59.84, -60.74, -61.67], "r²SCAN+rVV10": [-52.86, -58.43, -59.33, -60.26], "optB88-vdW": [-54.68, -60.26, -61.16, -62.09], "RPBE": [-53.83, -59.4, -60.3, -61.24]}, "agreement": "The functionals agree on the sign at 300 °C, where they differ by up to 1.83 eV, or 3% of its mean size.", "by_other_methods": {"about": "Enthalpy at 298 K, partly from measurement. The gases and the solid's free atoms are in each method, in Gaussians, with rev-vdW-DF2's vibrations. The atoms condense by their elements' measured enthalpies of sublimation (CRC Handbook, 2000), and a compound forms from its elements in rev-vdW-DF2. It has no spin–orbit coupling, whose lowering of a heavy atom would put deposition further downhill. No rate or simulation uses it. Against the tabulated enthalpies of 12 reductions of gaseous halides and oxides by H₂, the mean absolute error was 0.46 eV (20% of the mean size) in ωB97M-V, 0.55 (23%) in ωB97M(2) and 0.35 (15%) in CCSD(T). So ωB97M-V missed our pass mark (0.5 eV and 15%). On the 26 reactions by which the slabs' methods were checked, the mean absolute error was 0.72 eV (21% of the mean size) in ωB97M-V, 0.85 (25%) in ωB97M(2) and 0.32 (9.4%) in CCSD(T). On the 3 that burn ligands, the mean absolute error was 1.68 eV (2.7% of the mean size) in ωB97M-V, 1.68 (2.7%) in ωB97M(2) and 0.32 (2.1%) in CCSD(T) (on the 1 that gave a value). No scored case had Rh or Ir.", "enthalpy_at_25_°C_eV": {"CCSD(T)": -57.63, "ωB97M-V": -56.8, "ωB97M(2)": -56.67}}}, "doses": [{"dose": "Ru(EtCp)2", "sum": "Ru(EtCp)2(g) → Ru(s) + 7/2 CCHCHC* + 11/2 H2(g)", "steps": [{"step": "Ru(EtCp)2(g) → Ru(EtCp)2*", "rev-vdW-DF2": [-1.45, 0.0, 3.7, 3.6, 3.6], "r²SCAN+rVV10": [-1.83, 0.0, 3.7, 3.6, 3.6], "optB88-vdW": [-1.45, 0.0, 3.7, 3.6, 3.6], "RPBE": [0.58, 0.58, -7.1, -5.9, -5.1]}, {"step": "Ru(EtCp)2* → Ru(cyclo[C(CHCH3)CHCHCHCH])(EtCp)* + H*", "rev-vdW-DF2": [-2.03, 0.39, 10.0, 10.5, 10.9], "r²SCAN+rVV10": [-2.22, 0.37, 10.3, 10.8, 11.1], "optB88-vdW": [-1.85, 0.52, 8.6, 9.4, 10.0], "RPBE": [-0.9, 0.7, 6.8, 7.9, 8.7], "bonds_at_the_saddle": "C–H 1.45 Å", "log10_prefactor": 14.0}, {"step": "Ru(cyclo[C(CHCH3)CHCHCHCH])(EtCp)* → Ru(EtCp)* + cyclo[C(CHCH3)CHCHCHCH]*", "rev-vdW-DF2": [-0.86, 0.1, 12.1, 12.3, 12.5], "r²SCAN+rVV10": [-0.89, 0.13, 11.8, 12.1, 12.3], "optB88-vdW": [-0.93, 0.07, 12.5, 12.7, 12.8], "RPBE": [-1.11, 0.18, 11.3, 11.6, 11.9], "bonds_at_the_saddle": "Ru–C 2.59 Å", "log10_prefactor": 13.2}, {"step": "Ru(EtCp)* → Ru(cyclo[C(CHCH3)CHCHCHCH])* + H*", "rev-vdW-DF2": [-0.16, 0.72, 6.3, 7.3, 8.1], "r²SCAN+rVV10": [-0.23, 0.71, 6.4, 7.4, 8.2], "optB88-vdW": [0.09, 0.83, 5.1, 6.3, 7.2], "RPBE": [0.87, 1.09, 2.3, 4.0, 5.3], "bonds_at_the_saddle": "C–H 1.62 Å", "log10_prefactor": 13.6}, {"step": "Ru(cyclo[C(CHCH3)CHCHCHCH])* → Ru* + cyclo[C(CHCH3)CHCHCHCH]*", "rev-vdW-DF2": [-0.47, 0.45, 7.8, 8.7, 9.4], "r²SCAN+rVV10": [-0.49, 0.44, 8.0, 8.9, 9.5], "optB88-vdW": [-0.51, 0.43, 8.1, 8.9, 9.6], "RPBE": [-0.56, 0.45, 7.9, 8.8, 9.4], "bonds_at_the_saddle": "Ru–C 2.54 Å", "log10_prefactor": 12.7}, {"step": "cyclo[C(CHCH3)CHCHCHCH]* → cyclo[C(CHCH2)CHCHCHCH]* + H*", "times": "2", "rev-vdW-DF2": [-0.41, 0.56, 8.0, 8.8, 9.4], "r²SCAN+rVV10": [-0.52, 0.54, 8.2, 9.0, 9.6], "optB88-vdW": [-0.26, 0.66, 6.9, 7.9, 8.7], "RPBE": [-0.18, 0.69, 6.5, 7.6, 8.4], "bonds_at_the_saddle": "C–H 1.38 Å", "log10_prefactor": 13.7}, {"step": "cyclo[C(CHCH2)CHCHCHCH]* → cyclo[C(CHCH)CHCHCHCH]* + H*", "times": "2", "rev-vdW-DF2": [-0.18, 0.42, 9.8, 10.3, 10.7], "r²SCAN+rVV10": [-0.22, 0.42, 9.8, 10.4, 10.8], "optB88-vdW": [-0.1, 0.49, 9.0, 9.7, 10.2], "RPBE": [-0.09, 0.5, 8.9, 9.6, 10.1], "bonds_at_the_saddle": "C–H 1.59 Å", "log10_prefactor": 14.0}, {"step": "cyclo[C(CHCH)CHCHCHCH]* → cyclo[C(CHC)CHCHCHCH]* + H*", "times": "2", "rev-vdW-DF2": [-0.24, 0.36, 10.5, 11.0, 11.4], "r²SCAN+rVV10": [-0.29, 0.35, 10.5, 11.0, 11.4], "optB88-vdW": [-0.18, 0.4, 10.0, 10.6, 11.0], "RPBE": [-0.21, 0.38, 10.2, 10.8, 11.2], "bonds_at_the_saddle": "C–H 1.61 Å", "log10_prefactor": 14.1}, {"step": "cyclo[C(CHC)CHCHCHCH]* → CHCHCHC(CH)CHC*", "times": "2", "rev-vdW-DF2": [0.29, 0.95, 3.1, 4.8, 6.0], "r²SCAN+rVV10": [0.22, 1.0, 2.5, 4.3, 5.5], "optB88-vdW": [0.44, 1.01, 2.5, 4.2, 5.5], "RPBE": [0.43, 1.0, 2.5, 4.3, 5.5], "bonds_at_the_saddle": "C–C 1.99 Å", "log10_prefactor": 13.1}, {"step": "CHCHCHC(CH)CHC* → CCHCHC(CH)CHC* + H*", "times": "2", "rev-vdW-DF2": [-0.34, 0.25, 11.5, 11.8, 12.1], "r²SCAN+rVV10": [-0.38, 0.25, 11.5, 11.8, 12.1], "optB88-vdW": [-0.31, 0.27, 11.2, 11.6, 11.9], "RPBE": [-0.33, 0.25, 11.4, 11.8, 12.0], "bonds_at_the_saddle": "C–H 1.60 Å", "log10_prefactor": 14.0}, {"step": "CCHCHC(CH)CHC* → CCHCHC(C)CHC* + H*", "times": "2", "rev-vdW-DF2": [-0.23, 0.34, 10.6, 11.2, 11.6], "r²SCAN+rVV10": [-0.27, 0.39, 10.1, 10.7, 11.2], "optB88-vdW": [-0.18, 0.29, 11.2, 11.6, 12.0], "RPBE": [-0.19, 0.18, 12.4, 12.6, 12.8], "bonds_at_the_saddle": "C–H 1.61 Å", "log10_prefactor": 14.2}, {"step": "CCHCHC(C)CHC* → CCHCHCCHC* + C*", "times": "2", "rev-vdW-DF2": [-0.17, 0.99, 3.0, 4.8, 6.1], "r²SCAN+rVV10": [-0.28, 1.05, 2.4, 4.3, 5.7], "optB88-vdW": [-0.17, 0.9, 4.0, 5.6, 6.8], "RPBE": [-0.19, 0.83, 4.7, 6.3, 7.3], "bonds_at_the_saddle": "C–C 2.16 Å", "log10_prefactor": 13.5}, {"step": "CCHCHCCHC* → CCHCHC* + CHC*", "times": "2", "rev-vdW-DF2": [-0.03, 1.11, 2.3, 4.3, 5.7], "r²SCAN+rVV10": [-0.11, 1.12, 2.2, 4.2, 5.6], "optB88-vdW": [0.01, 1.7, 3.8, 5.3], "RPBE": [-0.05, 1.13, 2.1, 4.1, 5.6], "bonds_at_the_saddle": "C–C 1.89 Å", "log10_prefactor": 14.0}, {"step": "CHC* → CH* + C*", "times": "1/2", "rev-vdW-DF2": [-0.3, 1.04, 2.1, 3.9, 5.3], "r²SCAN+rVV10": [-0.41, 1.07, 1.8, 3.7, 5.1], "optB88-vdW": [-0.32, 1.03, 2.2, 4.0, 5.4], "RPBE": [-0.26, 1.05, 2.0, 3.9, 5.2], "bonds_at_the_saddle": "C–C 2.12 Å", "log10_prefactor": 13.1}, {"step": "CH* → C* + H*", "times": "1/2", "rev-vdW-DF2": [0.05, 0.84, 5.2, 6.6, 7.6], "r²SCAN+rVV10": [-0.04, 0.82, 5.4, 6.8, 7.8], "optB88-vdW": [0.11, 0.9, 4.6, 6.1, 7.2], "RPBE": [0.12, 0.9, 4.7, 6.2, 7.2], "bonds_at_the_saddle": "C–H 1.62 Å", "log10_prefactor": 14.1}, {"step": "CHC* + C* → CCHC*", "times": "3/2", "rev-vdW-DF2": [0.33, 1.23, 0.0, 2.3, 3.9], "r²SCAN+rVV10": [0.47, 1.34, -1.1, 1.4, 3.1], "optB88-vdW": [0.3, 1.25, -0.1, 2.2, 3.8], "RPBE": [0.27, 1.23, 0.1, 2.3, 3.9], "bonds_at_the_saddle": "C–C 1.90 Å", "log10_prefactor": 13.1}, {"step": "CCHC* + H* → CHCHC*", "times": "3/2", "rev-vdW-DF2": [-0.09, 0.56, 7.3, 8.3, 9.1], "r²SCAN+rVV10": [-0.06, 0.6, 6.9, 8.0, 8.8], "optB88-vdW": [-0.17, 0.56, 7.3, 8.4, 9.1], "RPBE": [-0.14, 0.56, 7.3, 8.4, 9.1], "bonds_at_the_saddle": "C–H 1.67 Å", "log10_prefactor": 13.3}, {"step": "CHCHC* + C* → CCHCHC*", "times": "3/2", "rev-vdW-DF2": [-0.28, 1.02, 2.0, 3.9, 5.3], "r²SCAN+rVV10": [-0.14, 0.5, 2.7, 4.2], "optB88-vdW": [-0.3, 1.04, 1.8, 3.8, 5.1], "RPBE": [-0.34, 1.01, 2.1, 4.0, 5.4], "bonds_at_the_saddle": "C–C 2.00 Å", "log10_prefactor": 12.9}, {"step": "2 H* → H2*, with no saddle by assumption", "times": "11/2", "note": "Many starts of H2* fell apart as they relaxed on the learned potential PET-MAD, so the simulation lets it split and rejoin with no saddle, beside any path that has one. DFT didn't test that.", "reaction_energy_eV": {"rev-vdW-DF2": 0.71, "r²SCAN+rVV10": 0.77, "optB88-vdW": 0.67, "RPBE": 0.66}}, {"step": "H2* → H2(g)", "times": "11/2", "rev-vdW-DF2": [0.52, 0.52, 9.1, 9.9, 10.5], "r²SCAN+rVV10": [0.69, 0.69, 7.3, 8.5, 9.3], "optB88-vdW": [0.44, 0.44, 9.9, 10.6, 11.1], "RPBE": [0.28, 0.28, 11.6, 12.0, 12.3], "log10_prefactor": 14.5}, {"step": "Ru* → Ru(s)", "reaction_energy_eV": {"rev-vdW-DF2": -1.34, "r²SCAN+rVV10": -1.37, "optB88-vdW": -1.26, "RPBE": -1.24}}]}, {"dose": "O2", "sum": "7/2 CCHCHC* + 14 O2(g) → 14 CO2(g) + 7/2 H2(g)", "steps": [{"step": "CCHCHC* → CHCHC* + C*", "times": "7/2", "rev-vdW-DF2": [0.28, 1.3, -0.4, 1.9, 3.6], "r²SCAN+rVV10": [0.14, 1.3, -0.4, 2.0, 3.6], "optB88-vdW": [0.3, 1.33, -0.7, 1.7, 3.4], "RPBE": [0.34, 1.35, -1.0, 1.5, 3.2], "bonds_at_the_saddle": "C–C 2.00 Å", "log10_prefactor": 13.4}, {"step": "CHCHC* → CCHC* + H*", "times": "7/2", "rev-vdW-DF2": [0.09, 0.65, 7.6, 8.6, 9.3], "r²SCAN+rVV10": [0.06, 0.66, 7.5, 8.5, 9.2], "optB88-vdW": [0.17, 0.73, 6.7, 7.9, 8.7], "RPBE": [0.14, 0.7, 7.0, 8.1, 8.9], "bonds_at_the_saddle": "C–H 1.67 Å", "log10_prefactor": 14.3}, {"step": "CCHC* → CHC* + C*", "times": "7/2", "rev-vdW-DF2": [-0.33, 0.91, 4.3, 5.9, 7.1], "r²SCAN+rVV10": [-0.47, 0.86, 4.7, 6.3, 7.4], "optB88-vdW": [-0.3, 0.95, 3.9, 5.6, 6.8], "RPBE": [-0.27, 0.96, 3.7, 5.5, 6.7], "bonds_at_the_saddle": "C–C 1.90 Å", "log10_prefactor": 13.9}, {"step": "O2(g) → O2*", "times": "14", "rev-vdW-DF2": [-1.0, 0.0, 5.2, 5.1, 5.1], "r²SCAN+rVV10": [-0.82, 0.0, 5.2, 5.1, 5.1], "optB88-vdW": [-1.02, 0.0, 5.2, 5.1, 5.1], "RPBE": [-0.36, 0.0, 5.2, 5.0, 4.7]}, {"step": "CHC* → CH* + C*", "times": "7/2", "values": "as above"}, {"step": "O2* → 2 O*, with no saddle by assumption", "times": "14", "note": "Many starts of O2* fell apart as they relaxed on the learned potential PET-MAD, so the simulation lets it split and rejoin with no saddle, beside any path that has one. DFT didn't test that.", "reaction_energy_eV": {"rev-vdW-DF2": -5.12, "r²SCAN+rVV10": -5.59, "optB88-vdW": -5.11, "RPBE": -4.73}}, {"step": "CH* → C* + H*", "times": "7/2", "values": "as above"}, {"step": "C* + O* → CO*", "times": "14", "rev-vdW-DF2": [0.25, 2.28, -10.4, -6.1, -3.2], "r²SCAN+rVV10": [0.44, 2.51, -12.7, -8.1, -4.8], "optB88-vdW": [0.18, 2.3, -10.6, -6.3, -3.3], "RPBE": [-0.21, 2.21, -9.6, -5.5, -2.6], "bonds_at_the_saddle": "C–O 1.77 Å", "log10_prefactor": 13.9}, {"step": "CO* + O* → CO2*", "times": "14", "rev-vdW-DF2": [1.39, 1.67, -4.9, -1.8, 0.4], "r²SCAN+rVV10": [1.45, 1.85, -6.7, -3.3, -0.9], "optB88-vdW": [1.46, 1.68, -5.0, -1.9, 0.3], "RPBE": [1.5, 1.68, -4.9, -1.8, 0.3], "bonds_at_the_saddle": "O–C 1.69 Å", "log10_prefactor": 12.9}, {"step": "CO2* → CO2(g)", "times": "14", "rev-vdW-DF2": [0.5, 0.5, 10.9, 11.8, 12.4], "r²SCAN+rVV10": [0.74, 0.74, 8.3, 9.7, 10.6], "optB88-vdW": [0.45, 0.45, 11.4, 12.2, 12.8], "RPBE": [-0.37, 0.0, 13.0, 13.1, 13.1], "log10_prefactor": 16.2}, {"step": "2 H* → H2*, with no saddle by assumption", "times": "7/2", "values": "as above"}, {"step": "H2* → H2(g)", "times": "7/2", "values": "as above"}]}]}, "competing_reactions": {"fastest_steps_of_each_reactant_and_ligand": {"Ru(EtCp)2*": [{"step": "Ru(EtCp)2* → Ru(cyclo[C(CHCH3)CHCHCHCH])(EtCp)* + H*", "values": "as above"}, {"step": "Ru(EtCp)2* → Ru(EtCp)2(g)", "rev-vdW-DF2": [1.45, 1.45, 2.1, 4.8, 6.7], "r²SCAN+rVV10": [1.83, 1.83, -1.9, 1.5, 3.8], "optB88-vdW": [1.45, 1.45, 2.1, 4.8, 6.6], "RPBE": [-0.58, 0.0, 13.0, 13.1, 13.1], "log10_prefactor": 17.6}, {"step": "Ru(EtCp)2* + O* → Ru(EtCp)* + cyclo[C(CH2CH3)(O)CHCHCHCH]*", "note": "Its top isn't a converged saddle, but is held where a learned potential's was.", "rev-vdW-DF2": [-0.78, 1.4, 3.3, 4.7], "r²SCAN+rVV10": [-0.78, 1.21, 0.9, 2.9, 4.3], "optB88-vdW": [-0.78, 1.21, 1.0, 3.0, 4.4], "RPBE": [-0.3, 1.22, 0.8, 2.8, 4.3], "log10_prefactor": 13.6}], "O2*": [{"step": "O2* → 2 O*", "note": "Its lowest proposed path had no saddle. Any further barrier is the height of a pose on that path over the lowest one.", "rev-vdW-DF2": [-5.12, 0.0, 13.0, 13.1, 13.1], "r²SCAN+rVV10": [-5.59, 0.0, 13.0, 13.1, 13.1], "optB88-vdW": [-5.11, 0.0, 13.0, 13.1, 13.1], "RPBE": [-4.73, 0.0, 13.0, 13.1, 13.1], "log10_prefactor": 13.1}, {"step": "O2* → O2(g)", "rev-vdW-DF2": [1.0, 1.0, 5.8, 7.5, 8.7], "r²SCAN+rVV10": [0.82, 0.82, 7.7, 9.1, 10.1], "optB88-vdW": [1.02, 1.02, 5.5, 7.3, 8.5], "RPBE": [0.36, 0.36, 12.6, 13.1, 13.1], "log10_prefactor": 16.3}], "(EtCp)*": [{"step": "(EtCp)* → cyclo[C(CHCH3)CHCHCHCH]* + H*", "rev-vdW-DF2": [-0.63, 0.17, 12.1, 12.3, 12.4], "r²SCAN+rVV10": [-0.68, 0.17, 12.1, 12.2, 12.4], "optB88-vdW": [-0.57, 0.24, 11.4, 11.7, 11.9], "RPBE": [-0.48, 0.24, 11.3, 11.6, 11.8], "bonds_at_the_saddle": "C–H 1.46 Å", "log10_prefactor": 13.7}, {"step": "(EtCp)* + O* → cyclo[C(CHCH3)CHCHCHCH]* + OH*", "rev-vdW-DF2": [0.1, 1.27, 0.6, 2.8, 4.3], "r²SCAN+rVV10": [0.13, 1.39, -0.7, 1.7, 3.4], "optB88-vdW": [0.13, 1.32, 0.1, 2.3, 3.9], "RPBE": [0.19, 1.34, -0.2, 2.1, 3.8], "bonds_at_the_saddle": "C–H 1.41 Å, H–O 1.35 Å", "log10_prefactor": 13.9}]}, "the_precursor_alone": {"about": "One dose and purge of the precursor on the clean face at 400 °C, in rev-vdW-DF2's simulation.", "gases_given_off_less_taken_up_per_nm2": {"H2(g)": 7.3, "Ru(EtCp)2(g)": -1.3}, "left_on_each_nm2": {"CCHCHC*": 2.7, "CCHCHC(C)CHC*": 0.63, "CCHC*": 0.59, "CCHCHCCHC*": 0.1}, "one_of_its_routes": "Ru(EtCp)2(g) → Ru(s) + 2 CCHCHC(C)CHC* + 6 H2(g)", "steps": [{"step": "Ru(EtCp)2(g) → Ru(EtCp)2*", "values": "as above"}, {"step": "Ru(EtCp)2* → Ru(cyclo[C(CHCH3)CHCHCHCH])(EtCp)* + H*", "values": "as above"}, {"step": "Ru(cyclo[C(CHCH3)CHCHCHCH])(EtCp)* → Ru(EtCp)* + cyclo[C(CHCH3)CHCHCHCH]*", "values": "as above"}, {"step": "Ru(EtCp)* → Ru(cyclo[C(CHCH3)CHCHCHCH])* + H*", "values": "as above"}, {"step": "Ru(cyclo[C(CHCH3)CHCHCHCH])* → Ru* + cyclo[C(CHCH3)CHCHCHCH]*", "values": "as above"}, {"step": "cyclo[C(CHCH3)CHCHCHCH]* → cyclo[C(CHCH2)CHCHCHCH]* + H*", "times": "2", "values": "as above"}, {"step": "cyclo[C(CHCH2)CHCHCHCH]* → cyclo[C(CHCH)CHCHCHCH]* + H*", "times": "2", "values": "as above"}, {"step": "cyclo[C(CHCH)CHCHCHCH]* → cyclo[C(CHC)CHCHCHCH]* + H*", "times": "2", "values": "as above"}, {"step": "cyclo[C(CHC)CHCHCHCH]* → CHCHCHC(CH)CHC*", "times": "2", "values": "as above"}, {"step": "CHCHCHC(CH)CHC* → CCHCHC(CH)CHC* + H*", "times": "2", "values": "as above"}, {"step": "CCHCHC(CH)CHC* → CCHCHC(C)CHC* + H*", "times": "2", "values": "as above"}, {"step": "2 H* → H2*, with no saddle by assumption", "times": "6", "values": "as above"}, {"step": "H2* → H2(g)", "times": "6", "values": "as above"}, {"step": "Ru* → Ru(s)", "values": "as above"}]}, "by_thermodynamics": {"about": "Each reactant's most favourable overall reaction by itself or with the film, whatever its rate, among the calculated solids and this network's gases, by rev-vdW-DF2's free energy at 300 °C.", "Ru(EtCp)2": {"reaction": "Ru(EtCp)2(g) → Ru(s) + 19/2 C(s) + 9/2 CH4(g)", "electronic energy, and free energy at 200, 300 and 400 °C with each gas at 1 bar, in eV": {"rev-vdW-DF2": [-4.77, -7.06, -7.48, -7.89], "r²SCAN+rVV10": [-4.83, -7.13, -7.55, -7.95], "optB88-vdW": [-4.96, -7.26, -7.68, -8.08], "RPBE": [-3.83, -6.12, -6.54, -6.95]}, "agreement": "The functionals agree on the sign at 300 °C, where they differ by up to 1.14 eV, or 16% of its mean size."}, "O2": {"reaction": "Ru(s) + O2(g) → RuO2(s)", "electronic energy, and free energy at 200, 300 and 400 °C with each gas at 1 bar, in eV": {"rev-vdW-DF2": [-3.52, -2.56, -2.37, -2.18], "r²SCAN+rVV10": [-3.73, -2.77, -2.58, -2.4], "optB88-vdW": [-3.79, -2.83, -2.64, -2.45], "RPBE": [-2.5, -1.54, -1.35]}}}, "decomposition_in_the_gas": {"method": "Single points in Gaussian bases in our DFT code, on PBE0-D3(BJ) structures, for the single steps that a search with the learned potential OrbMol-v2 found likeliest. Saddles have transition-state theory's rates, and bonds that break without one a ceiling, from rejoining at every collision. The rates are for 10 Pa of the vapour in 100 Pa of N2, and are forward ones alone, so less is lost where the products rejoin. Surfaces, chains and routes of several steps aren't counted, and can be far faster. Against 5 measured rates of silanes' and aluminium alkyls' eliminations at high pressure, the rates were off by a mean factor of 18.1 in ωB97M-V, 19.8 in PBE0-D3(BJ) and 86.0 in r²SCAN-D4. As free-energy barriers, in ωB97M-V, 8 differences between them of over 0.2 eV (0.68 on average) were 29% off, and 100% had the right sign. So ωB97M-V missed our pass mark (tenfold, with differences under 50% off and 85% right in sign). No transition metal's rate was checked, nor the slowing at low pressure. These rates aren't in the simulation.", "Ru(EtCp)2": {"fastest_at_400_°C": "Ru(EtCp)2 → Ru(cyclo[C(CH2)CHCHCHCH])(EtCp) + CH3", "log10 of a ceiling on the calculated channels' forward rate per second at 200, 300 and 400 °C": {"ωB97M-V": [-18.3, -11.7, -7.0], "PBE0-D3(BJ)": [-16.8, -10.4, -5.9], "r²SCAN-D4": [-13.3, -7.5, -3.5], "ωB97M(2)": [-18.6, -11.9, -7.2], "CCSD(T)": [-17.8, -11.2, -6.6]}}, "O2": {"fastest_at_400_°C": "O2 → 2 O", "log10 of a ceiling on the calculated channels' forward rate per second at 200, 300 and 400 °C": {"ωB97M-V": [-48.3, -38.7, -32.0], "PBE0-D3(BJ)": [-49.1, -39.4, -32.5], "r²SCAN-D4": [-51.4, -41.2, -34.1], "ωB97M(2)": [-47.9, -38.4, -31.7], "CCSD(T)": [-45.8, -36.6, -30.2]}}}}, "simulated_growth": {"about": "Simulated every 25 °C. Growth is the metal's atoms a nm² in the last cycle, and counts from 0.15. It's unlimited, as in chemical vapour deposition, if it's over 30 or if a dose of the precursor by itself still deposits over a quarter as much after 200 to 1,900 s of it, on the shared steps, which lack any traps or routes that this cycle's add. That deposit may then still be changing, by tenfold or more. What one reactant deposits otherwise is named at about that share, and etching is a net loss of the metal. Such rates assume an endless supply of gas. Self-limited growth needn't be saturated, since the cycle may clear the residues that stop a reactant by itself. A window is where growth is self-limited, the metal's share of the deposit is within 9 at.% of the film's, the precursor doesn't go on depositing with its residues, and no foreign solid is named. One is named only if it's favoured at the end of every dose (in unlimited growth, of the precursor's), among the elements and the incomplete set of compounds, nearly all binary, that were calculated. The face also has to hold over one atom a nm² of each of its foreign elements, even if only in whole ligands, so a solid may be favoured within a window too. Of several, the one that gains most for each of its atoms is named, though another may be more stable. Wherever growth passed those tests as self-limited, up to five cycles were also run with the precursor's dose 100 times as long, and likewise with that of any co-reactant with Al or Zn. The precursor's part of a deposit is its metal, and that co-reactant's is all the rest. Unless that part was then under 4.5 atoms a nm², or under 7.5 times the usual growth, whole runs followed with the dose 10 and 100 times as long, and one that swings gives its mean. A rise from one length to the next is steep if each usual dose's length adds over 0.15 atoms a nm², and over a quarter of the usual growth. Growth doesn't count as self-limited where that part passes 45 atoms a nm² (80 for the precursor on a metal, with a co-reactant of Si or B, or with one of Al or Zn where the precursor alone deposits under 0.15) with or after a steep rise, even if it then levels off. Where the hundredfold dose gave under 45, but over 13.5 and over 22.5 times the usual growth, a dose 1,000 times as long was run too, which counts only if its own rise is steep. All those runs start from the clean face, which a longer dose can poison sooner, so a rise can be missed. The amounts are given up to 400 °C, and not for the further runs. All four functionals put every checked deposition from a halide, a carbonyl or RuO4 too far uphill, by about half of its enthalpy's mean size, so a lack of growth, or etching, may be false even where they agree.", "doubt": "The precursor's carbon has no sink in the model's main runs, so any that stays shuts the face, and limits the growth by assumption. A lack of deposition by the precursor alone, or a window's upper end, is therefore no sign that it's stable. In the other limit, if its carbon can also become graphite with no barrier, which may be too easy, the precursor alone first goes on depositing at 250 °C in rev-vdW-DF2. Only bare C atoms and chains become graphite, so any other fragments can jam the face, and delay that by over 100 K. RuO2 leaves as fast as its vapour pressure in the model allows at 500 °C in RPBE. That rate is an upper bound, and the pressure can be several powers of ten off, so any etching, onset or end of growth there is unsure. Up to 400 °C the film is etched as RuO4 in only some functionals (350 to 400 °C in RPBE), so that may be their error. Whether rev-vdW-DF2 has a window rests on which adsorbates are assumed to crowd each other.", "rev-vdW-DF2": {"outcomes": {"50 to 225 °C": "no growth of Ru, with solid RuO2 favoured", "250 to 275 °C": "self-limited growth, with solid RuO2 favoured", "300 to 650 °C": "self-limited growth"}, "°C": [100, 150, 200, 250, 300, 350, 400], "Ru in a cycle": [0, 0, 0, 1.2, 1.4, 1.5, 1.6], "Ru from the precursor alone, with no sink for its carbon": [0, 0, 0, 0, 0, 0, 0], "Ru from the precursor alone, if its residues can form solids, and its carbon graphite, with no barrier": [0, 0, 0, 1.8, 3.1, 43, 700], "C left in broken ligands by its first dose": [18, 18, 18, 18, 18, 18, 18], "at_225_°C_where_the_cycles_give_no_growth": {"left_on_each_nm2": {"O*": 16, "RuO(EtCp)*": 2.3}, "most_limiting_step": "Ru(EtCp)* → Ru(cyclo[C(CHCH3)CHCHCHCH])* + H*, in the dose and purge of Ru(EtCp)2. Its barrier on the bare face is 0.72 eV. Made ten times faster both ways, it raises the growth a few cycles later from 8.6e-07 to 8.6e-06, the most of 28 tried that pile up no residue. Over the last 20 of 200 more cycles the mean growth is 8.5e-06 with that haste, and 8.6e-07 without."}}, "r²SCAN+rVV10": {"outcomes": {"50 to 250 °C": "no growth of Ru, with solid RuO2 favoured", "275 to 325 °C": "self-limited growth, with solid RuO2 favoured", "350 to 650 °C": "self-limited growth"}, "°C": [100, 150, 200, 250, 300, 350, 400], "Ru in a cycle": [0, 0, 0, 0, 1.3, 1.3, 1.4], "Ru from the precursor alone, with no sink for its carbon": [0, 0, 0, 0, 0, 0, 0], "Ru from the precursor alone, if its residues can form solids, and its carbon graphite, with no barrier": [0, 0, 0, 1.6, 1.9, 4.8, 87], "C left in broken ligands by its first dose": [20, 19, 19, 19, 18, 18, 18], "at_250_°C_where_the_cycles_give_no_growth": {"left_on_each_nm2": {"O*": 16, "RuO(EtCp)*": 2.3}, "most_limiting_step": "Ru(EtCp)* → Ru(cyclo[C(CHCH3)CHCHCHCH])* + H*, in the dose and purge of Ru(EtCp)2. Its barrier on the bare face is 0.71 eV. Made ten times faster both ways, it raises the growth a few cycles later from 9.1e-06 to 8.1e-05, the most of 28 tried that pile up no residue. Over the last 20 of 200 more cycles the mean growth is 7.8e-05 with that haste, and 9.1e-06 without."}}, "optB88-vdW": {"outcomes": {"50 to 250 °C": "no growth of Ru, with solid RuO2 favoured", "275 to 300 °C": "self-limited growth, with solid RuO2 favoured", "325 to 650 °C": "self-limited growth"}, "°C": [100, 150, 200, 250, 300, 350, 400], "Ru in a cycle": [0, 0, 0, 0, 1.4, 1.5, 1.5], "Ru from the precursor alone, with no sink for its carbon": [0, 0, 0, 0, 0, 0, 0], "Ru from the precursor alone, if its residues can form solids, and its carbon graphite, with no barrier": [0, 0, 0, 1.9, 3.5, 43, 640], "C left in broken ligands by its first dose": [18, 18, 18, 18, 17, 17, 15], "at_250_°C_where_the_cycles_give_no_growth": {"left_on_each_nm2": {"O*": 16, "RuO(EtCp)*": 2.3, "CCHCHC*": 0.062}, "most_limiting_step": "Ru(EtCp)* → Ru(cyclo[C(CHCH3)CHCHCHCH])* + H*, in the dose and purge of Ru(EtCp)2. Its barrier on the bare face is 0.83 eV. Made ten times faster both ways, it raises the growth a few cycles later from 1e-06 to 1e-05, the most of 33 tried that pile up no residue. Over the last 20 of 200 more cycles the mean growth is 1e-05 with that haste, and 1e-06 without."}}, "RPBE": {"outcomes": {"50 to 325 °C": "no growth of Ru, with solid RuO2 favoured", "350 to 650 °C": "etching"}, "°C": [100, 150, 200, 250, 300, 350, 400], "Ru in a cycle": [0, 0, 0, 0, 0, -1.0, -1.1], "Ru from the precursor alone, with no sink for its carbon": [0, 0, 0, 0, 0, 0, 0], "Ru from the precursor alone, if its residues can form solids, and its carbon graphite, with no barrier": [0, 0, 0, 0, 0, 0, 0], "C left in broken ligands by its first dose": [0, 0, 0, 0, 0, 0, 0], "at_325_°C_where_the_cycles_give_no_growth": {"left_on_each_nm2": {"O*": 14}}}, "rev-vdW-DF2, if every adsorbate crowds every other": {"50 to 225 °C": "no growth of Ru, with solid RuO2 favoured", "250 to 475 °C": "no growth of Ru, with solid C favoured", "500 °C": "no growth of Ru, with solid RuO2 favoured", "525 to 550 °C": "self-limited growth, with solid C favoured", "575 to 650 °C": "etching"}}, "one_simulated_cycle": {"about": "Cycle 3 of rev-vdW-DF2's simulation at 350 °C, on each nm². Only the largest amounts are given.", "doses": [{"dose": "Ru(EtCp)2", "gases_given_off_less_taken_up": {"H2(g)": 9.3, "CO2(g)": 3.6, "Ru(EtCp)2(g)": -1.5, "CO(g)": 1.1, "H2O(g)": 0.26}, "left_after_its_purge": {"O*": 7.3, "CCHCHC*": 3.5, "C*": 0.34, "CCHC*": 0.31, "CCHCHC(C)CHC*": 0.1, "CCHCHCCHC*": 0.074}}, {"dose": "O2", "gases_given_off_less_taken_up": {"O2(g)": -21, "CO2(g)": 16, "H2(g)": 3.6, "H2O(g)": 0.3}, "left_after_its_purge": {"O*": 16}}]}, "simulated_window_up_to_400_°C": {"rev-vdW-DF2": "300 to 400 °C", "r²SCAN+rVV10": "350 to 400 °C", "optB88-vdW": "325 to 400 °C", "RPBE": "none", "agreement": "The functionals disagree on whether there is one.", "rev-vdW-DF2, if every adsorbate crowds every other": "none", "what the precursor's own deposition leaves of each window if its carbon can also become graphite with no barrier": {"rev-vdW-DF2": "none", "r²SCAN+rVV10": "none", "optB88-vdW": "none"}, "caveat": "Within rev-vdW-DF2's window, a long dose of the precursor by itself favours solid C. It might go on decomposing on that solid, which the model can't show, so a real window may end far lower.", "solids_within_a_cycle": "At 350 °C rev-vdW-DF2 favours solid C after Ru(EtCp)2, by 0.61 eV an atom; and RuO2 after O2, by 0.64 eV an atom. The model keeps such atoms on top, for another dose to remove, so a real film may be less pure, or that solid.", "self-limited growth, without the window's other conditions": {"rev-vdW-DF2": "250 to 400 °C", "r²SCAN+rVV10": "275 to 400 °C", "optB88-vdW": "275 to 400 °C", "RPBE": "none"}}}